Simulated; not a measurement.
{"formula": "C20H19ClN2O", "space_group": "P1", "property": "refractive index and optical absorption", "method": {"name": "r²SCAN+rVV10 by independent particles, moved to HSE06's gap, without excitons, local fields, phonons or spin–orbit coupling", "program": "dft", "known_error": "In our tests on three crystals of molecules or rare-gas atoms the refractive index was 6 to 9% too high, partly because their relaxed cells are denser than the measured ones."}, "notes": ["Local fields, which are strong in a molecule or a molecular ion, would lower the index most along its bonds, and can halve the birefringence, though they hardly changed a carbonate's.", "The onsets rest on HSE06's gap, which is too narrow in such crystals, and leave out excitons, which lower a real edge and so take back much of that error, or reverse it. In our two tests, that gap lay 0.3 and 0.4 eV above the measured edge of absorption.", "Coordinates of k are in the reciprocal axes of the conventional cell.", "The remaining notes are on the crystal's structure and ground state.", "In a crystal of molecules, the gap in r²SCAN+rVV10 was typically 35 to 45% narrower than by G₀W₀ in our tests."], "structure": {"cell": {"a": 5.301, "b": 8.63, "c": 9.415, "alpha": 74.1, "beta": 82.15, "gamma": 76.86}, "sites": [["C", "1a", 0, 0, 0], ["C", "1a", 0.0326, 0.3691, 0.1957], ["C", "1a", 0.0658, 0.5653, 0.33], ["C", "1a", 0.0927, 0.9578, 0.8657], ["C", "1a", 0.1386, 0.9383, 0.1252], ["C", "1a", 0.2366, 0.259, 0.2689], ["C", "1a", 0.2727, 0.455, 0.4003], ["C", "1a", 0.3273, 0.8502, 0.8515], ["C", "1a", 0.3601, 0.3021, 0.3695], ["C", "1a", 0.3757, 0.8321, 0.1102], ["C", "1a", 0.4477, 0.3009, 0.8706], ["C", "1a", 0.4647, 0.7878, 0.9771], ["C", "1a", 0.5431, 0.4125, 0.9209], ["C", "1a", 0.5569, 0.2585, 0.7403], ["C", "1a", 0.7386, 0.6441, 0.1473], ["C", "1a", 0.7455, 0.4838, 0.8398], ["C", "1a", 0.762, 0.3283, 0.6599], ["C", "1a", 0.8539, 0.4413, 0.7089], ["C", "1a", 0.8544, 0.6072, 0.8868], ["C", "1a", 0.9489, 0.5249, 0.224], ["H", "1a", 0.062, 0.9663, 0.2303], ["H", "1a", 0.3011, 0.1386, 0.2474], ["H", "1a", 0.2788, 0.822, 0.5025], ["H", "1a", 0.2888, 0.246, 0.9336], ["H", "1a", 0.3669, 0.4894, 0.479], ["H", "1a", 0.3958, 0.8143, 0.7492], ["H", "1a", 0.5222, 0.2152, 0.4238], ["H", "1a", 0.4585, 0.4434, 0.0236], ["H", "1a", 0.4849, 0.1702, 0.702], ["H", "1a", 0.5784, 0.8206, 0.5065], ["H", "1a", 0.5269, 0.7429, 0.3258], ["H", "1a", 0.8502, 0.2934, 0.5593], ["H", "1a", 0.813, 0.0821, 0.0058], ["H", "1a", 0.8729, 0.7121, 0.7919], ["H", "1a", 0.9351, 0.3335, 0.1191], ["H", "1a", 1.0099, 0.4985, 0.6455], ["H", "1a", 0.9983, 0.684, 0.3556], ["H", "1a", 0.9769, 0.0067, 0.7712], ["H", "1a", 1.0485, 0.5548, 0.9247], ["O", "1a", 0.4559, 0.7584, 0.4892], ["N", "1a", 0.5535, 0.7429, 0.2113], ["N", "1a", 0.6924, 0.6716, 0.0038], ["Cl", "1a", 0.8813, 0.9332, 0.5193]], "relaxed_in": "r²SCAN+rVV10", "starting_structure": "a measured one from the Crystallography Open Database"}, "values": {"refractive_index_at_long_wavelengths": 1.82, "electronic_permittivity": 3.32, "refractive_index_at_589_nm": 1.88, "refractive_index_at_589_nm_by_polarisation": {"at 46° from b": 1.7, "at 31° from c": 1.92, "at 39° from a": 2.02}, "birefringence_at_long_wavelengths": 0.263, "birefringence_at_589_nm": 0.322, "abbe_number": 17, "onset_of_direct_absorption_at_1_per_μm_eV": 4.11, "onset_above_band_gap_eV": 0.01, "onset_of_direct_absorption_at_10_per_μm_eV": 4.2, "direct_absorption_at_589_nm_per_μm": 0, "efficiency_of_an_ideal_solar_cell_0.5_μm_thick_by_direct_absorption_percent": 0.0}, "ground_state": {"method": "r²SCAN+rVV10", "program": "dft", "energy_above_hull_meV_per_atom": 158, "magnetic_order": "none"}, "notes_on_the_results": {"notes": ["Every transition is moved up by 0.76 eV, which makes the least direct gap 4.11 eV, as in HSE06. That is also its band gap, to within 0.02 eV.", "The transition across r²SCAN+rVV10's least direct gap, at a point near k = (0.5, 0.33, 0.08), is weak: its Kane energy 2|p|²/m is 0.10 eV, as a mean over polarisations. The first transition at that point whose mean Kane energy is 1 eV or more lies 0.25 eV higher. But absorption is strong just above that gap, so the transition across the least direct gap doesn't describe the edge.", "Some polarisation reaches 1 per μm at 4.11 eV, and at 4.20 eV all of them do, a spread of 0.10 eV. The first polarisation lies at 21° from c and the last at 27° from b, 89° apart.", "Up to 11 eV, the mean ε₂, smoothed by 0.1 eV, has peaks of 6.1 at 4.4 eV, 5.5 at 6.1 eV and 1.0 at 7.4 eV.", "The remaining notes are on the crystal's structure and ground state.", "Its volume ends 7% smaller than in the measured structure from which it began. The calculation leaves out thermal and zero-point expansion."]}, "run_times": {"this_property": ["HSE06 single point with band energies (43 atoms, 18 k-points, bands at 8 k-points): 21 s on 16 vCPUs (AMD EPYC).", "r²SCAN+rVV10 single point with independent-particle optics (43 atoms, 54 k-points, 162 bands, k·p interpolation between the k-points): 58 s on 16 vCPUs (Intel Xeon).", "r²SCAN+rVV10 single point with independent-particle optics (43 atoms, 54 k-points, 1 k-point for the optics, 60 empty bands): 38 s on 16 vCPUs (Intel Xeon).", "Together these used 31 vCPU-minutes."]}}